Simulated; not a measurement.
{"formula": "TiTaP", "space_group": "Pnma", "property": "Bader charges", "method": {"name": "r²SCAN, with Bader's analysis of the density", "program": "our DFT code", "known_error": "In our tests on over 100 crystals, our DFT code's and VASP's mean charges of an element differed by 0.01 e in the median, and by about 0.3 e at most, in perchlorates, where our DFT code's match a calculation with all the electrons."}, "notes": ["A Bader charge is not an oxidation state: in a salt it's usually smaller, and in an alloy it also counts how the atoms share the space.", "Our own script averages the atoms' charges, and gives any maximum of the density on a bond between two like atoms of a non-metal or metalloid to those atoms.", "Electrons between the atoms, as in an electride, count as an atom's unless the density has a maximum there.", "The values leave out spin–orbit coupling."], "structure": {"cell": {"a": 6.601, "b": 3.429, "c": 8.15}, "sites": [["Ti", "4c", 0.0323, 0.25, 0.1691], ["Ta", "4c", 0.1457, 0.25, 0.5613], ["P", "4c", 0.2575, 0.25, 0.8549]], "relaxed_in": "r²SCAN", "starting_structure": "a calculated one from the Open Quantum Materials Database"}, "values": {"mean_charges_e": {"Ti": 1.25, "Ta": 0.51, "P": -1.76}, "mean_basin_volumes_Å3": {"Ti": 10.9, "Ta": 16.3, "P": 18.9}}, "ground_state": {"method": "r²SCAN", "program": "our DFT code", "energy_above_hull_meV_per_atom": 1, "magnetic_order": "none"}, "run_times": {"this_property": ["Our DFT code, r²SCAN single point with Bader charges (12 atoms, 480 k-points): 60 s on 4 vCPUs (AMD EPYC)."]}}